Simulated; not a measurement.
{"formula": "YPdPt2Ge2", "space_group": "P-3m1", "property": "Bader charges", "method": {"name": "r²SCAN, with Bader's analysis of the density", "program": "our DFT code", "known_error": "In our tests on over 100 crystals, our DFT code's and VASP's mean charges of an element differed by 0.01 e in the median, and by about 0.3 e at most, in perchlorates, where our DFT code's match a calculation with all the electrons."}, "notes": ["A Bader charge is not an oxidation state: in a salt it's usually smaller, and in an alloy it also counts how the atoms share the space.", "Our own script averages the atoms' charges, and gives any maximum of the density on a bond between two like atoms of a non-metal or metalloid to those atoms.", "Electrons between the atoms, as in an electride, count as an atom's unless the density has a maximum there.", "The values leave out spin–orbit coupling."], "structure": {"cell": {"a": 4.277, "c": 6.694}, "sites": [["Y", "1a", 0, 0, 0], ["Pd", "1b", 0, 0, 0.5], ["Pt", "2d", "1/3", "2/3", 0.2887], ["Ge", "2d", "1/3", "2/3", 0.6975]], "relaxed_in": "r²SCAN", "starting_structure": "a calculated one from the Alexandria database"}, "values": {"mean_charges_e": {"Y": 1.88, "Pd": -0.15, "Pt": -1.19, "Ge": 0.33}, "mean_basin_volumes_Å3": {"Y": 15.0, "Pd": 15.6, "Pt": 22.7, "Ge": 15.0}}, "ground_state": {"method": "r²SCAN", "program": "our DFT code", "energy_above_hull_meV_per_atom": 29, "magnetic_order": "none"}, "run_times": {"this_property": ["Our DFT code, r²SCAN single point with Bader charges (6 atoms, 972 k-points): 16 s on 4 vCPUs (AMD EPYC)."]}}